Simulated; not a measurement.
{"formula": "RbZr2(PO4)3", "space_group": "R-3c", "property": "relaxed structure and formation energy", "method": {"name": "r²SCAN", "program": "dft", "known_error": "On oxides and halides in our tests, it missed measured formation enthalpies by 0.07 eV per atom and volumes by 1% on average. Its competing phases and elements may have used any of our builds. Put on one zero, their energies agreed within 0.13 meV per atom in nine of ten, but about one magnetic run in fifty ended in another state."}, "notes": ["A learned potential took the relaxation's first steps, and DFT finished it. No distortion of lower symmetry was looked for, except any that an order of spins or orbitals brings, so the crystal may be unstable against one.", "The hull is built from a list of measured and predicted phases of these elements, in the same method. Most of those were relaxed by a learned potential and then loosely by DFT, which in a few left the potential's cell as it was.", "In our tests the cohesive energies of 22 transition metals missed by 0.4 eV per atom on average, and a compound carries its elements' errors in proportion.", "A label such as O1 counts that element's sites, in the structure's order.", "The formation energy is relative to bcc Rb, ω-Zr (lower in r²SCAN than its usual form), black P (measured enthalpies usually start from red P or else from white P, which lies higher) and O₂ molecules.", "Our list of phases has no other structure of this formula, so none was compared.", "The gap in r²SCAN is typically 20 to 30% too narrow, by our tests."], "structure": {"cell": {"a": 8.707, "c": 24.529}, "sites": [["Rb", "6b", 0, 0, 0], ["Zr", "12c", 0, 0, 0.1511], ["P", "18e", 0.2848, 0, 0.25], ["O", "36f", 0.0262, 0.2017, 0.9004], ["O", "36f", 0.0548, 0.2143, 0.2009]], "relaxed_in": "r²SCAN", "before_relaxation": {"source": "a calculated one from the Materials Cloud three-dimensional crystals database, as copied in the data set Massive Atomic Diversity", "space_group": "R-3c", "cell": {"a": 8.735, "c": 24.423}, "sites": [["Rb", "6b", 0, 0, 0], ["Zr", "12c", 0, 0, 0.1505], ["P", "18e", 0.2845, 0, 0.25], ["O", "36f", 0.0266, 0.2006, 0.9011], ["O", "36f", 0.0522, 0.2122, 0.2001]]}}, "values": {"formation_energy_eV_per_atom": -2.971, "energy_above_hull_meV_per_atom": 0, "cohesive_energy_eV_per_atom": 6.1, "band_gap_eV": 5.13, "gap_is_direct": false, "least_direct_gap_eV": 5.16, "density_g_per_cm3": 3.42, "volume_Å3_per_atom": 14.91, "magnetic_order": "none", "dimensions_of_bonding": 3, "is_polar": false, "nearest_neighbours_Å": {"P–O": 1.53, "Zr–O": 2.08, "Rb–O": 2.95}, "neighbours": {"Rb": "12 O (6 at 2.95 and 6 at 3.54 Å) [6 more O at 4.17 Å]", "Zr": "6 O at 2.08 Å [ZrO₆ octahedron, angles 87 to 96°]", "P": "4 O at 1.53 Å", "O1": "1 P at 1.53 Å, 1 Zr at 2.08 Å (P–O–Zr 158°) and 1 Rb at 2.95 Å", "O2": "1 P at 1.53 Å, 1 Zr at 2.08 Å (P–O–Zr 148°) and 1 Rb at 3.54 Å"}, "shortest_distances_of_other_pairs_Å": {"Rb–Zr": 3.71, "Rb–P": 3.74}, "lowest_mixture_of_other_formulas": [{"formula": "Zr2O(PO4)2", "space_group": "Cmce", "share_of_atoms": 0.361, "formation_energy_eV_per_atom": -3.089, "structure_is_from": "the Materials Project"}, {"formula": "Rb2Zr(PO4)2", "space_group": "P-3", "share_of_atoms": 0.361, "formation_energy_eV_per_atom": -2.816, "structure_is_from": "OQMD"}, {"formula": "ZrP2O7", "space_group": "P2_1/c", "share_of_atoms": 0.278, "formation_energy_eV_per_atom": -2.859, "structure_is_by_analogy": true}], "energy_above_that_mixture_meV_per_atom": -45}, "measured": ["Measured: density 3.51 g/cm³ (single crystal, directly measured density)."], "notes_on_the_results": {"notes": ["Through its 6 O, Zr shares corners with 6 P. Through its 4 O, P shares corners with 4 Zr. That count leaves out Rb.", "The relaxed crystal is itself among the listed phases, one built by analogy with a form of RbZr₂As₃O₁₂.", "No moments survive from a start with parallel spins.", "The band gap is indirect, from Γ to a point near k = (0, 0, 0.81). At their nearest, the two edges' k-points lie 0.21 Å⁻¹ apart. The least direct gap lies at a point near k = (0, 0, 0.65). Here k is in the reciprocal axes of the conventional cell."]}, "run_times": {"relaxation_and_ground_state": ["The learned potential PET-MAD, first guess at the structure, which DFT may not use (36 atoms): 13 s on 4 vCPUs (AMD EPYC).", "r²SCAN single point, 2 runs (36 atoms): 11 s (25 k-points, spin-polarised) and 13 s (108 k-points) on 16 vCPUs (AMD EPYC).", "r²SCAN relaxation (36 atoms, 25 k-points, 5 steps): 13 s on 16 vCPUs (AMD EPYC).", "r²SCAN single point with band energies, 2 runs (36 atoms, 25 k-points): 11 s (bands at 11 k-points) and 14 s (bands at 29 k-points) on 16 vCPUs (AMD EPYC).", "Together these used 17 vCPU-minutes."]}}